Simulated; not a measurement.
{"formula": "CaPtH3", "space_group": "C2/c", "property": "band gap", "method": {"name": "HSE06, without phonons or spin–orbit coupling, but for the values that name the coupling", "program": "dft", "known_error": "In our tests on nine compounds of Pd, Pt or Ir without moments, none an oxide, fluoride or chloride, HSE06 missed the measured gap by 0.3 eV on average, either way."}, "notes": ["HSE06's band edges were sought on its k-mesh, at points where the ground state's bands lie at or near their edges, and where its own levels pointed to a narrower gap. So a place that symmetry doesn't fix is usually taken from those bands, and is only rough.", "The change that spin–orbit coupling makes to the gap is from HSE06 made self-consistent with it.", "Coordinates of k are in the reciprocal axes of the conventional cell."], "structure": {"cell": {"a": 7.669, "b": 9.667, "c": 6.543, "beta": 110.87}, "sites": [["Ca", "4e", 0, 0.0909, 0.25], ["Ca", "4e", 0, 0.6617, 0.25], ["Pt", "8f", 0.1868, 0.3725, 0.3055], ["H", "8f", 0.0825, 0.1179, 0.6283], ["H", "8f", 0.1744, 0.2503, 0.122], ["H", "8f", 0.1878, 0.4862, 0.4927]], "relaxed_in": "r²SCAN", "starting_structure": "a calculated one from the Alexandria database"}, "values": {"band_gap_eV": 2.13, "gap_type": "indirect, but nearly direct", "valence_top_at": "near k = (0.58, 0, −0.4)", "conduction_bottom_at": "zone-boundary point k = (0, 1, 0)", "least_direct_gap_eV": 2.15, "least_direct_gap_at": "zone-boundary point k = (0, 1, 0)", "band_gap_with_spin_orbit_eV": 2.03, "gap_type_with_spin_orbit": "direct, or nearly so", "least_direct_gap_with_spin_orbit_eV": 2.03}, "ground_state": {"method": "r²SCAN", "program": "dft", "energy_above_hull_meV_per_atom": 0, "band_gap_eV": 1.62, "band_gap_with_spin_orbit_eV": 1.51, "magnetic_order": "none"}, "run_times": {"this_property": ["HSE06 single point with band energies, 2 runs (20 atoms): 11 s (18 k-points, bands at 2 k-points) and 22 s (45 k-points, bands at 9 k-points) on 16 vCPUs (Intel Xeon).", "HSE06+SOC single point with band energies (20 atoms, 18 k-points, bands at 2 k-points): 93 s on 16 vCPUs (Intel Xeon).", "Together these used 34 vCPU-minutes."]}}